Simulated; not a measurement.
{"step": "Ti(CH2)(CH3)* → Ti(CH3)* + CH2*", "face": "Ti₅Si₃(0001)", "about": "Part of a network of reactions for the thermal atomic layer deposition of Ti5Si3 on itself. The slab was cut from the crystal at rev-vdW-DF2's lattice (a = 7.444, c = 5.105 Å), and is 7.7 Å thick, with its lowest 53% of atoms held and Si and Ti outermost. In rev-vdW-DF2 it had the lowest surface energy of 13 endings of 3 low-index faces that aren't polar, each in its smallest cell, at chemical potentials midway between those of the film's equilibria with its two neighbouring solids. It's a magnet in rev-vdW-DF2, with up to 0.3 μB on an atom, and the learned potentials that proposed its structures take no spin. In rev-vdW-DF2's tests of this slab with Cl, CO and an adatom, a finer k-mesh than the energies' moved an energy of adsorption by up to 0.005 eV (0.2%), and more held layers by 0.08 eV (3.8%), where the percentages are of those energies' mean size. The moments lie in the slab's held underside, and the calculated crystal has none. They vary by a few μB a cell with the method and the k-mesh, at little cost in energy. r²SCAN+rVV10 would make the clean slab a stronger magnet, and 10 meV an atom lower than without spin, but that state isn't used.", "method": "Plane-wave PAW DFT in our DFT code. rev-vdW-DF2 made the structures and vibrations, from starts that learned potentials proposed, and r²SCAN+rVV10, optB88-vdW and RPBE are single points on those structures. optB88-vdW is close kin to rev-vdW-DF2, so their agreement shows little, and RPBE has no dispersion, so it binds large fragments too weakly. A star marks what is adsorbed. Each fragment is alone in its cell on a clean face, where a film that grows is crowded and rough. Energies are electronic, with no zero-point energy unless they say so. The slab is Ti54Si36, with its lowest 48 atoms held, in a cell of 1.44 nm² by 25 Å, with a dipole correction. Its k-mesh is 2×2 shifted for structures and 3×3 shifted for energies, which are extrapolated from a Gaussian smearing of 0.2 eV. Each energy had a search for lower electronic states. rev-vdW-DF2's also tested for a magnet, and the other methods have spin only where it found one. Wavenumbers are with the slab held still, so by the reduced mass the stretch of a bond to one of its atoms is too low, by up to about half where that atom is much the lighter. Reactants and products are each at their lowest found, and apart, from runs that aren't among those timed here. Atoms count as bonded within 1.22 times the sum of their covalent radii plus 0.1 Å, and hollows of different stacking aren't told apart.", "search": "The learned potential PET-MAD began 18 scans and 40 guesses with the bonds half made, and refined the lowest, which it also tried at 24 other places. Another learned potential climbed from 32 copies of the lowest tops. DFT tried 2 of the lowest paths, and a lower one may exist. Moves between sites and conformers are taken to be faster than the step. One calculator jumped between all these structures, which is the likely cause of any warning on its trajectory's energy.", "known_errors": ["Against 15 barriers of small molecules on Ru, Rh, Ir and NiAl, derived from measurements (three are those of functionals that match molecular beams, one of them RPBE), the mean absolute error was 0.41 eV (46% of the mean size) in rev-vdW-DF2, 0.50 (55%) in r²SCAN+rVV10, 0.35 (39%) in optB88-vdW and 0.16 (18%) in RPBE. On average rev-vdW-DF2 put the 7 from the gas 0.56 eV (77%) too low, the 5 splittings on the surface 0.29 eV (31%) too low and the 3 recombinations 0.28 eV (22%) too high. In rev-vdW-DF2, 29 differences between them of over 0.2 eV (0.87 on average) were 58% off, and 86% had the right sign. So rev-vdW-DF2 missed our pass mark (0.2 eV and 25%, with differences under 50% off and 85% right in sign). RPBE met it. Trends between faces are barely tested. No measured case had a halogen, a precursor or a large ligand, or was on Mo or a silicide.", "In all 26 whole reactions that were checked against tabulated enthalpies (of metal halides, carbonyls and RuO₄), all four methods put the way from the gaseous precursor to the film too far uphill, by a mean 1.6 to 1.9 eV a molecule (47% to 57% of the mean size). Their spread doesn't show this error, and how it's shared among the steps is unknown.", "A random 162 steps were searched again on PET-MAD alone, about three times as hard and from another seed. In rev-vdW-DF2 its top was over 0.1 eV lower (about 14% of a typical barrier) in 24, and that much higher in 11. Only 10 of the lower ones were converged saddles that lead to the products, and those were at most 0.5 eV lower.", "As a test of the program alone, VASP made r²SCAN+rVV10 single points on the same structures for 1099 steps of smaller fragments without spin. Its barriers differed from our DFT code's by a mean 0.004 eV (0.6% of their mean size), and by at most 0.03."], "outcome": "The top is a saddle that was converged on DFT's forces, with a negative curvature along its mode. DFT relaxations from its two sides gave the structures before and after it. Those could stop at 0.05 eV/Å, so either may be a shelf and no true minimum.", "top_above_the_reactants_eV": {"rev-vdW-DF2": 0.05, "r²SCAN+rVV10": 0.04, "optB88-vdW": 0.05, "RPBE": 0.11, "range": "0.07 eV, of values near zero (0.01 eV without RPBE)"}, "reaction_energy_eV": {"rev-vdW-DF2": -0.3, "r²SCAN+rVV10": -0.29, "optB88-vdW": -0.27, "RPBE": -0.18, "range": "0.12 eV, 46% of their mean size (0.03 eV without RPBE)", "signs": "agree"}, "rates": {"about": "By transition-state theory, at kT/h over the highest in free energy of the top and the two sides, with no tunnelling, diffusion or count of equivalent paths. Where two fragments meet, a constant is per site, and is to be multiplied by both coverages. The adsorbate's atoms vibrate harmonically on a rigid slab, with imaginary modes and those under 50 cm⁻¹ raised to that, which understates the entropy of what is loosely bound.", "°C": [200, 300, 400], "forward": {"rev-vdW-DF2_zero_point_change_to_the_top_eV": -0.01, "rev-vdW-DF2_prefactor_over_the_top_at_300_°C_per_s": "5.7e+12", "log10_rate_constant_per_s": {"rev-vdW-DF2": [12.3, 12.4, 12.5], "r²SCAN+rVV10": [12.4, 12.5, 12.6], "optB88-vdW": [12.3, 12.4, 12.5], "RPBE": [11.7, 11.9, 12.0], "range": [0.7, 0.6, 0.6], "range_without_RPBE": [0.1, 0.1, 0.1]}}, "backward": {"rev-vdW-DF2_zero_point_change_to_the_top_eV": 0.01, "rev-vdW-DF2_prefactor_over_the_top_at_300_°C_per_s": "2.9e+12", "log10_rate_constant_per_s": {"rev-vdW-DF2": [8.7, 9.4, 9.8], "r²SCAN+rVV10": [8.9, 9.5, 10.0], "optB88-vdW": [8.9, 9.5, 10.0], "RPBE": [9.3, 9.8, 10.2], "range": [0.6, 0.4, 0.4], "range_without_RPBE": [0.2, 0.1, 0.2]}}}, "in_rev-vdW-DF2": {"apart": {"Ti(CH2)(CH3)*": "Ti to 3 Si and 4 Ti; C to 1 Si and 1 Ti; H to 1 Ti; C to 1 Ti", "Ti(CH3)*": "Ti to 3 Si and 4 Ti; C to 1 Ti", "CH2*": "C to 3 Ti; H to 1 Ti (×2)"}, "along_the_path": {"before": {"eV_against_the_top_on_the_structures_mesh": 0.0, "parting_Ti1–C2_Å": 2.4, "bonded": "Ti to 3 Si and 3 Ti; C to 1 Si and 2 Ti; H to 1 Ti; C to 1 Ti"}, "top": {"eV_against_the_top_on_the_structures_mesh": 0.0, "parting_Ti1–C2_Å": 2.55, "bonded": "Ti to 3 Si and 4 Ti; C to 1 Si and 2 Ti; H to 1 Ti; C to 1 Ti"}, "after": {"eV_against_the_top_on_the_structures_mesh": -0.27, "parting_Ti1–C2_Å": 4.25, "bonded": "Ti to 3 Si and 4 Ti; C to 3 Ti; H to 1 Ti; C to 1 Ti"}}, "at_the_top": {"bonds_to_the_slab_Å": {"Ti1–Si(s)": [2.52, 2.67, 2.67], "Ti1–Ti(s)": [2.53, 2.87, 3.1, 3.39], "C2–Si(s)": [1.96], "C2–Ti(s)": [2.2, 2.43], "H4–Ti(s)": [1.99], "C5–Ti(s)": [2.3]}, "own_bonds_Å": {"Ti1–C2": 2.55, "C2–H3": 1.1, "C2–H4": 1.14, "Ti1–C5": 2.28, "C5–H6": 1.12, "C5–H7": 1.1, "C5–H8": 1.12}, "bader_charge_e": -0.65, "bader_charges_e": {"Ti1": 1.14, "C2": -1.24, "H3": 0.05, "H4": -0.04, "C5": -0.53, "H6": -0.01, "H7": 0.01, "H8": -0.03}, "work_function_eV": {"clean": 4.54, "with_it": 4.09}, "d_band_centre_of_the_bonded_atoms_when_clean_eV": 1.0, "moment_of_the_cell_μB": {"clean": 2.07, "with_it": 1.37}, "largest_move_of_a_slab_atom_Å": 0.26, "wavenumbers_cm-1": "56i 116 158 168 188 242 264 275 285 385 506 532 557 589 736 1182 1319 1377 1450 2561 2785 2840 2968 3001", "structure_Å": "Ti1 0.00 0.00 1.22; C2 2.50 -0.49 1.29; H3 2.56 -1.14 2.18; H4 2.98 0.49 1.60; C5 -0.36 -1.99 2.27; H6 -1.09 -2.84 2.24; H7 0.56 -2.39 2.72; H8 -0.83 -1.29 3.00; Ti(s) -0.18 0.23 -1.30; Ti(s) -2.29 2.05 -0.21; Ti(s) 2.51 1.10 -0.23; Ti(s) -0.67 -2.54 0.05; Si(s) -2.31 -0.60 0.02; Si(s) 0.21 2.43 0.13; Si(s) 1.59 -1.31 -0.25; Ti(s) 4.09 -1.64 -0.15"}}, "doubts": ["Some of these results are doubtful; see the notes after them."], "notes_on_the_results": {"doubts": ["Ti(CH2)(CH3)* has no spin in r²SCAN+rVV10, which would make the slab a stronger magnet. Its energy includes rev-vdW-DF2's change with spin less the clean slab's, of -0.02 eV.", "Ti(CH2)(CH3)* had the program's warning on its electronic state: changed order, unconfirmed state.", "Ti(CH3)* has no spin in r²SCAN+rVV10, which would make the slab a stronger magnet. Its energy includes rev-vdW-DF2's change with spin less the clean slab's, of -0.05 eV.", "Ti(CH3)* had the program's warning on its electronic state: changed order, unconfirmed state.", "CH2* has no spin in r²SCAN+rVV10, which would make the slab a stronger magnet. Its energy includes rev-vdW-DF2's change with spin less the clean slab's, of -0.01 eV.", "CH2* had the program's warning on its electronic state: unconfirmed state.", "The top has no spin in r²SCAN+rVV10, which would make the slab a stronger magnet. Its energy includes rev-vdW-DF2's change with spin less the clean slab's, of -0.03 eV.", "The top had the program's warning on its electronic state: changed order, unconfirmed state."]}, "run_times": ["a search for a fragment's poses with the learned potential PET-MAD (98 atoms): 807 s on 16 vCPUs (AMD EPYC).", "a search for a step's saddles with the learned potential PET-MAD (98 atoms): 1,772 s on 16 vCPUs (Intel Xeon).", "rev-vdW-DF2 search for a saddle and its ends in our DFT code, with the learned potential PET-MAD choosing the steps, 2 runs (98 atoms): 2,207 to 2,362 s each on 16 vCPUs (Intel Xeon).", "rev-vdW-DF2 relaxation of a slab in our DFT code (90 atoms): 360 s on 16 vCPUs (AMD EPYC).", "rev-vdW-DF2 single point on a slab in our DFT code, with a search for lower electronic states, 5 runs (90 to 98 atoms): 38 to 9,352 s each on 16 vCPUs (AMD EPYC, Intel Xeon).", "r²SCAN+rVV10 single point on a slab in our DFT code, with a search for lower electronic states, 2 runs (90 to 98 atoms): 334 to 1,236 s each on 16 vCPUs (Intel Xeon).", "optB88-vdW single point on a slab in our DFT code, with a search for lower electronic states, 2 runs (90 to 98 atoms): 889 to 1,474 s each on 16 vCPUs (AMD EPYC).", "RPBE single point on a slab in our DFT code, with a search for lower electronic states, 2 runs (90 to 98 atoms): 1,175 to 2,115 s each on 16 vCPUs (AMD EPYC, Intel Xeon).", "searches for saddles and their ends with a learned potential, and not DFT (98 atoms): 40 s on one shared H100.", "rev-vdW-DF2 force constants of an adsorbate by finite differences in our DFT code, 2 runs (98 atoms): 1,121 to 1,365 s each on 16 vCPUs (AMD EPYC)."]}